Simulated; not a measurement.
{"formula": "V2O2F3", "space_group": "Cc", "property": "magnetic ground state among collinear orders", "method": {"name": "r²SCAN+U (U = 1 eV on V)", "program": "dft", "known_error": "On oxides and halides with a U in our tests, it told rightly whether a magnet has a net moment or is an antiferromagnet in 158 of 184, missed measured ordered moments by 0.3 μB on average, and gave an order to 10 of 11 that really have none. Its competing phases and elements may have used any of our builds. Put on one zero, their energies agreed within 0.13 meV per atom in nine of ten, but about one magnetic run in fifty ended in another state."}, "notes": ["The moments are spins alone, and a site's is that within a sphere whose radius is about 0.4 of its atom's shortest bond.", "A label such as V1 counts that element's sites, in the structure's order.", "In our tests on five chlorides and bromides, the gap in r²SCAN with a U was up to 1.5 eV too narrow. We have tested no fluoride, whose gap may be several eV too narrow."], "caution": "Some of these results are doubtful; see the notes after them.", "values": {"magnetic_order": "antiferromagnetic", "kind_of_order_is_decided_in_this_method": true, "net_moment_μB_per_formula_unit": 0.0, "site_moments_μB": {"V1": [0.94, -0.94], "V2": [1.39, -1.39], "O1": [0.06, -0.06], "O2": [0.13, -0.13]}, "list_of_orders": [{"order": "the ground state's order (spins opposed in none of the V1–V2 pairs at 2.88 Å, none at 3.10 Å, none at 3.42 Å, none of the V1–V1 pairs at 3.56 Å and all of the V1–V2 pairs at 3.73 Å)", "energy_meV_per_magnetic_atom": -1.4}, {"order": "parallel spins", "energy_meV_per_magnetic_atom": 0}, {"order": "spins opposed in none of the V1–V2 pairs at 2.88 Å, all at 3.10 Å, half at 3.42 Å, all of the V1–V1 pairs at 3.56 Å and half of the V1–V2 pairs at 3.73 Å", "energy_meV_per_magnetic_atom": 23}]}, "structure": {"cell": {"a": 9.677, "b": 5.036, "c": 7.126, "beta": 110.75}, "sites": [["V", "4a", 0, 0.0128, 0], ["V", "4a", 0.0907, 0.4866, 0.2395], ["O", "4a", 0.0036, 0.1676, 0.2675], ["O", "4a", 0.0794, 0.3133, 0.9754], ["F", "4a", 0.1736, 0.1841, 0.656], ["F", "4a", 0.2947, 0.389, 0.3687], ["F", "4a", 0.4174, 0.1865, 0.0814]], "relaxed_in": "r²SCAN+U (U = 1 eV on V)", "starting_structure": "a calculated one from the Alexandria database"}, "ground_state": {"method": "r²SCAN+U", "program": "dft", "energy_above_hull_meV_per_atom": 40}, "notes_on_the_results": {"notes": ["By their coarse meshes of k-points, the list's energies can be several meV off.", "Another structure of this formula, one built by analogy with a form of Nb₂O₂F₃, in space group C2/c, lies 29 meV per atom below the crystal.", "Spins are parallel out to 3.57 Å, and opposed in all of the V1–V2 pairs at 3.73 Å and in all at 4.84 Å. The spins form alternating (012) layers, 1.4 Å apart. The pairs that F bridges at over 140° are V–F–V at 3.73 Å (150°), all opposed.", "This is the lowest state found from 13 collinear starts. The list's distances and energies, per V, are from rougher runs with fewer k-points, on the structure relaxed from parallel spins. With the two compared states relaxed and with the full k-points, this state lies 1.5 meV per V below parallel spins. The list leaves out further states, from +29 up.", "The electrons with a U may settle in several states, and this is the lowest that a search found in this cell."]}}